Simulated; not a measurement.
{"material": "amorphous Ta₀.₆Ge₀.₄O₂.₃ on Ge", "family": "amorphous insulators on silicon, germanium and other cubic channels", "design": {"channel": "Ge", "host": "Ta", "guest": "Ge", "share": 0.4, "nitrogen": 0}, "what": "one cell of amorphous Ta₀.₆Ge₀.₄O₂.₃", "formula": "Ta18Ge12O69", "method": "Quenched from the melt with the learned potential PET-MAD, which also gave the vibrations, and relaxed with its cell in r²SCAN (our DFT code). The gap with vibrations is from one snapshot, so its difference from the gap at rest is noisy. A gap is at Γ. It passes over one filled level for every 20 anions, and up to as many empty ones that are spread over fewer than ten atoms. The optical permittivity is from r²SCAN in VASP.", "check_against_measurements": {"summary": "This method failed its check, against internal photoemission from one group on 12 channels and photoemission from seven groups on silicon. Between channels, a change in the insulator's conduction edge over the channel's valence edge was 0.68 eV off (root mean square), where 0.5 was allowed and predicting no change gives 0.70. A change of insulator was 0.69 eV off for electrons, against 0.64, and 0.87 for holes, against 0.92. Without silica, both were about twice as far off as predicting no change. Against internal photoemission, the conduction edges of insulators other than silica lay 0.5 eV too low on silicon, on average, and 0.5 eV too high on germanium. Barriers for holes were 0.7 eV too high on average, and Al₂O₃'s and HfO₂'s on silicon 0.9 to 2.3 eV too high. Nine of the alloy channels weren't compared, SiGe among them. The channel's gap, which the barrier for electrons subtracts, is unchecked, as are the density, the permittivity and the bonds.", "properties": {}}, "caveats": ["By our own rule, a cell is partly crystallised if its cations' strongest Bragg peak is over half a perfect crystal's. Glassy ones have 0.15 to 0.4 of it, and some lie between.", "The hybrid's gaps of these glasses can miss those of real films by about 2 eV either way. Silica's is 9.9 eV against a measured 8.9 (Afanas'ev and Stesmans, 2000)."], "quench_ps": 14.1, "partly_crystallised": false, "density_g_cm3": 5.591, "optical_permittivity_zz": 3.288, "gap_ev": {"r2scan": 4.281, "hse06": 5.428, "dielectric_dependent_pbe0": 6.722, "dielectric_dependent_pbe0_with_vibrations": 6.181}, "cations": {"Ge": {"anions_around": 4.167, "median_bond_angstrom": 1.754}, "Ta": {"anions_around": 5.611, "median_bond_angstrom": 1.945}}, "largest_force_left_ev_angstrom": 0.042, "structure_from_learned_potential": {"lattice_angstrom": [[11.691, 0.0, 0.0], [0.0, 11.691, 0.0], [0.0, 0.0, 11.691]], "sites_fractional": [["O", 0.2172, 0.4196, 0.2689], ["Ta", 0.1822, 0.7171, 0.1361], ["O", 0.3431, 0.836, 0.5757], ["O", 0.9111, 0.1967, 0.5645], ["Ta", 0.8212, 0.1826, 0.1593], ["O", 0.2589, 0.8414, 0.2072], ["O", 0.8874, 0.8151, 0.274], ["Ta", 0.4804, 0.7703, 0.6493], ["O", 0.943, 0.0291, 0.7796], ["O", 0.0363, 0.7794, 0.103], ["Ge", 0.0814, 0.1298, 0.0493], ["O", 0.7985, 0.0271, 0.2419], ["O", 0.2092, 0.7208, 0.9715], ["O", 0.2199, 0.6147, 0.7514], ["O", 0.3784, 0.5399, 0.612], ["Ge", 0.9117, 0.9543, 0.3151], ["Ge", 0.3942, 0.3106, 0.9674], ["Ta", 0.8964, 0.4605, 0.0289], ["O", 0.5149, 0.6994, 0.5067], ["Ta", 0.6452, 0.0411, 0.7092], ["O", 0.2969, 0.5955, 0.1469], ["O", 0.714, 0.2058, 0.0507], ["O", 0.1662, 0.0171, 0.0961], ["Ge", 0.4773, 0.5554, 0.4953], ["O", 0.0502, 0.9994, 0.2919], ["O", 0.8642, 0.9973, 0.4514], ["O", 0.2546, 0.1048, 0.7056], ["O", 0.6694, 0.1023, 0.5528], ["O", 0.1247, 0.2366, 0.141], ["O", 0.5719, 0.1295, 0.3164], ["O", 0.5691, 0.8972, 0.665], ["O", 0.9101, 0.5571, 0.8917], ["Ge", 0.6436, 0.5269, 0.684], ["O", 0.9355, 0.1059, 0.0736], ["O", 0.7052, 0.1874, 0.7812], ["O", 0.4946, 0.1061, 0.7214], ["O", 0.7614, 0.7659, 0.7953], ["O", 0.9013, 0.6076, 0.1068], ["O", 0.526, 0.5275, 0.1748], ["O", 0.1089, 0.1471, 0.9034], ["Ta", 0.8678, 0.7619, 0.1208], ["Ge", 0.6707, 0.5637, 0.1715], ["Ge", 0.0615, 0.6505, 0.4068], ["O", 0.1497, 0.5671, 0.4958], ["O", 0.1189, 0.6546, 0.2717], ["O", 0.3898, 0.1547, 0.504], ["Ta", 0.4257, 0.1777, 0.3488], ["O", 0.0699, 0.9982, 0.5733], ["Ta", 0.2084, 0.9873, 0.2527], ["Ta", 0.3758, 0.4743, 0.2196], ["O", 0.3667, 0.3558, 0.1038], ["O", 0.5913, 0.4736, 0.5507], ["O", 0.2432, 0.9748, 0.4141], ["O", 0.8505, 0.4062, 0.4783], ["O", 0.7237, 0.5328, 0.3112], ["O", 0.9767, 0.4826, 0.296], ["O", 0.9943, 0.6317, 0.6579], ["Ta", 0.6951, 0.0506, 0.4013], ["Ge", 0.8557, 0.5169, 0.3769], ["O", 0.7933, 0.9557, 0.6605], ["O", 0.3416, 0.176, 0.9256], ["O", 0.7827, 0.5731, 0.6724], ["Ge", 0.2393, 0.0906, 0.8565], ["O", 0.9146, 0.643, 0.4346], ["O", 0.648, 0.4206, 0.79], ["O", 0.6944, 0.981, 0.8522], ["O", 0.1582, 0.422, 0.6794], ["Ge", 0.899, 0.2722, 0.4325], ["O", 0.7317, 0.4707, 0.0699], ["O", 0.8952, 0.3241, 0.1537], ["O", 0.0514, 0.4437, 0.0745], ["O", 0.3234, 0.1057, 0.2482], ["O", 0.2494, 0.9433, 0.878], ["O", 0.1545, 0.8273, 0.6951], ["Ta", 0.6904, 0.2988, 0.8903], ["O", 0.3733, 0.3134, 0.6769], ["Ta", 0.8826, 0.6571, 0.7733], ["O", 0.5574, 0.6428, 0.724], ["Ta", 0.191, 0.8854, 0.5428], ["O", 0.6369, 0.9152, 0.3985], ["O", 0.842, 0.8712, 0.0032], ["O", 0.0257, 0.2682, 0.3542], ["O", 0.7948, 0.2142, 0.337], ["O", 0.5387, 0.2955, 0.9468], ["Ta", 0.9269, 0.0458, 0.6188], ["Ta", 0.8415, 0.9022, 0.8411], ["Ta", 0.2371, 0.7881, 0.8277], ["Ge", 0.123, 0.5676, 0.6426], ["O", 0.1019, 0.7886, 0.4571], ["Ge", 0.3804, 0.1666, 0.6526], ["O", 0.9677, 0.7936, 0.8214], ["O", 0.3884, 0.7709, 0.791], ["O", 0.3425, 0.4249, 0.8808], ["O", 0.4286, 0.3263, 0.3178], ["O", 0.844, 0.3455, 0.9206], ["Ta", 0.0754, 0.3689, 0.2253], ["O", 0.4039, 0.5378, 0.3708], ["Ta", 0.3097, 0.4513, 0.7263], ["O", 0.7101, 0.7059, 0.1409]]}, "structure_after_r2scan": {"lattice_angstrom": [[12.173, -0.374, -0.142], [-0.374, 11.552, 0.124], [-0.142, 0.124, 11.064]], "sites_fractional": [["O", 0.2303, 0.4076, 0.2754], ["Ta", 0.1655, 0.6759, 0.1394], ["O", 0.3204, 0.8324, 0.6321], ["O", 0.9215, 0.1913, 0.5657], ["Ta", 0.8423, 0.1863, 0.15], ["O", 0.2351, 0.8267, 0.1897], ["O", 0.8588, 0.809, 0.2623], ["Ta", 0.4723, 0.7877, 0.6733], ["O", 0.9338, 0.0404, 0.7917], ["O", 0.0223, 0.7344, 0.1198], ["Ge", 0.089, 0.1435, 0.0289], ["O", 0.8054, 0.0268, 0.2254], ["O", 0.1918, 0.7151, 0.9689], ["O", 0.2291, 0.6155, 0.7493], ["O", 0.3653, 0.5392, 0.5913], ["Ge", 0.9041, 0.945, 0.3097], ["Ge", 0.4176, 0.3094, 0.9526], ["Ta", 0.9069, 0.4814, 0.0363], ["O", 0.483, 0.7306, 0.5116], ["Ta", 0.6437, 0.0745, 0.7072], ["O", 0.2945, 0.5807, 0.133], ["O", 0.735, 0.2139, 0.0422], ["O", 0.1557, 0.0328, 0.0995], ["Ge", 0.4694, 0.5823, 0.4884], ["O", 0.0436, 0.9686, 0.2928], ["O", 0.8561, 0.9901, 0.449], ["O", 0.2722, 0.0713, 0.6916], ["O", 0.6681, 0.1141, 0.5378], ["O", 0.1219, 0.2714, 0.1027], ["O", 0.5785, 0.1265, 0.2923], ["O", 0.5502, 0.9286, 0.6821], ["O", 0.8865, 0.6309, 0.9522], ["Ge", 0.6428, 0.556, 0.6759], ["O", 0.9472, 0.123, 0.0529], ["O", 0.7111, 0.2155, 0.7821], ["O", 0.5071, 0.1493, 0.7112], ["O", 0.7483, 0.767, 0.8385], ["O", 0.8758, 0.5724, 0.1797], ["O", 0.5267, 0.508, 0.1417], ["O", 0.1338, 0.138, 0.8803], ["Ta", 0.8634, 0.7425, 0.1092], ["Ge", 0.6683, 0.5403, 0.1538], ["Ge", 0.0576, 0.6154, 0.424], ["O", 0.1037, 0.5225, 0.5399], ["O", 0.1504, 0.6435, 0.3073], ["O", 0.4046, 0.1298, 0.4875], ["Ta", 0.4365, 0.1661, 0.3273], ["O", 0.0581, 0.9856, 0.5757], ["Ta", 0.1988, 0.9651, 0.2513], ["Ta", 0.3814, 0.4669, 0.2045], ["O", 0.359, 0.3449, 0.0838], ["O", 0.5824, 0.5053, 0.5405], ["O", 0.2303, 0.95, 0.4225], ["O", 0.8513, 0.4024, 0.4611], ["O", 0.7125, 0.5065, 0.3039], ["O", 0.0062, 0.4792, 0.327], ["O", 0.9887, 0.5858, 0.7556], ["Ta", 0.6953, 0.0511, 0.3845], ["Ge", 0.8563, 0.517, 0.3453], ["O", 0.7729, 0.9751, 0.6657], ["O", 0.3622, 0.1776, 0.8976], ["O", 0.777, 0.6137, 0.652], ["Ge", 0.258, 0.0753, 0.853], ["O", 0.9148, 0.639, 0.4242], ["O", 0.6627, 0.4499, 0.7878], ["O", 0.6905, 0.0036, 0.8658], ["O", 0.1555, 0.4063, 0.738], ["Ge", 0.909, 0.2738, 0.4292], ["O", 0.7338, 0.4532, 0.0471], ["O", 0.9144, 0.3407, 0.1508], ["O", 0.0648, 0.5025, 0.0916], ["O", 0.327, 0.0777, 0.2442], ["O", 0.2843, 0.9363, 0.8989], ["O", 0.1377, 0.8369, 0.7376], ["Ta", 0.7041, 0.3313, 0.8983], ["O", 0.34, 0.3027, 0.6411], ["Ta", 0.8661, 0.6821, 0.7748], ["O", 0.5634, 0.6633, 0.725], ["Ta", 0.1749, 0.8769, 0.5696], ["O", 0.6368, 0.9119, 0.3893], ["O", 0.8672, 0.8777, 0.0061], ["O", 0.0283, 0.2566, 0.3444], ["O", 0.807, 0.2109, 0.3273], ["O", 0.5579, 0.3009, 0.9536], ["Ta", 0.9238, 0.0366, 0.6218], ["Ta", 0.8149, 0.9214, 0.8454], ["Ta", 0.2547, 0.7813, 0.8322], ["Ge", 0.1055, 0.5438, 0.6946], ["O", 0.1018, 0.7511, 0.5046], ["Ge", 0.3823, 0.1616, 0.6374], ["O", 0.9201, 0.8269, 0.7297], ["O", 0.4074, 0.7553, 0.8281], ["O", 0.3914, 0.4269, 0.8512], ["O", 0.4296, 0.32, 0.3058], ["O", 0.8652, 0.3824, 0.9068], ["Ta", 0.0881, 0.3758, 0.2277], ["O", 0.4222, 0.551, 0.3469], ["Ta", 0.307, 0.4413, 0.7117], ["O", 0.7106, 0.6834, 0.1083]]}, "run_times": ["r²SCAN and HSE06 on the channel's crystal in our DFT code (8 atoms): 44 s on 16 vCPUs (Intel Xeon).", "melt, quench and vibrations of the glass with PET-MAD, 6 runs (99 atoms): 1,919 to 2,270 s each on 4 vCPUs (AMD EPYC).", "r²SCAN relaxation of the glass in our DFT code, 6 runs (99 atoms): 188 to 647 s each on 16 vCPUs (AMD EPYC, Intel Xeon).", "levels of the glass in our DFT code, once with HSE06 and twice with dielectric-dependent PBE0, 6 runs (99 atoms): 262 to 554 s each on 16 vCPUs (AMD EPYC, Intel Xeon).", "melt and quench of the insulator on the channel with PET-MAD, 10 runs (236 atoms): 739 to 1,341 s each on 16 vCPUs (AMD EPYC, Intel Xeon).", "r²SCAN relaxation of the stack in our DFT code, 10 runs (236 atoms): 302 to 1,204 s each on 16 vCPUs (AMD EPYC, Intel Xeon)."]}